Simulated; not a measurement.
{"formula": "BaSrCuGe", "space_group": "R3m", "property": "orbital make-up of the electronic states", "method": {"name": "r²SCAN+rVV10, with Löwdin's projections of the states", "program": "our DFT code", "known_error": "In our tests on 61 crystals, our DFT code and VASP agreed within 0.05 eV on a centre and 1 point on a share nine times in ten, but another choice of orbitals often changes a share by 10 to 60% of itself, and typically moves a centre by 0.1 eV, or by 0.3 for an early metal's d and 0.7 for a metal's p."}, "notes": ["Our DFT code projects the states on free atoms' orbitals, made orthogonal by Löwdin's method, and our own script averages over energy, so counts and shares are approximate.", "A shell's centre is the mean energy of the middle 80% of its filled states, over all its element's atoms, and its marks are the means around their 10% and 90% points. Its count includes its share of the bonds, so a formally empty shell has one too.", "Energies are from the Fermi level, and states are counted down to −12 eV, or −17 for Ba 5p, Ge 4s and Ge 4p. A shell may have gaps between its marks, so its centre is a mean and needn't be a level. Weight in a distant band can pull a mark far out, and the centre too.", "Densities of states are of both spins, and are converged to about 5%, except beside narrow peaks and in dips. Those at the Fermi level are averaged over about 0.1 eV, so beside a steep edge they take in its tail.", "The rest of the states lies in shells that aren't named, such as most elements' outer s, or in no orbital, as between the atoms. Most metals' empty p shells aren't projected on, so their neighbours' counts and shares take in part of that weight.", "The empty d shells of Ba and Sr are projected on for the shares, and not for the counts.", "The d shells of Ba and Sr are wide enough to take in part of the neighbours' states, so their weight at the Fermi level can be too high.", "These states are calculated without spin–orbit coupling, which would split Ba 5p."], "structure": {"cell": {"a": 4.347, "c": 25.379}, "sites": [["Ba", "3a", 0, 0, 0], ["Sr", "3a", 0, 0, 0.1654], ["Cu", "3a", 0, 0, 0.7539], ["Ge", "3a", 0, 0, 0.4192]], "relaxed_in": "r²SCAN+rVV10", "starting_structure": "a calculated one from the Alexandria database"}, "values": {"filled_shells": {"Ba 5p": {"electrons_per_atom": 6.0, "centre_eV": -14.16, "lower_mark_eV": -14.4, "upper_mark_eV": -14.0}, "Cu 3d": {"electrons_per_atom": 9.8, "centre_eV": -3.06, "lower_mark_eV": -3.5, "upper_mark_eV": -2.4}, "Ge 4s": {"electrons_per_atom": 1.7, "centre_eV": -8.16, "lower_mark_eV": -8.8, "upper_mark_eV": -4.1}, "Ge 4p": {"electrons_per_atom": 4.1, "centre_eV": -1.95, "lower_mark_eV": -4.1, "upper_mark_eV": -0.4}}, "states_at_the_fermi_level_per_eV_per_atom": 0.67, "mean_states_per_eV_per_atom_in_ranges_from_the_fermi_level": {"−1.5 to 0 eV": 0.67, "−0.3 to 0 eV": 0.82, "0 to 0.3 eV": 0.56, "0 to 1.5 eV": 0.78}, "shares_at_the_fermi_level_percent": {"Ba 5d": 27, "Ge 4p": 25, "Sr 4d": 19, "Cu 3d": 5, "Ge 4s": 1, "the rest": 24}, "states_at_the_fermi_level_per_eV_per_atom_of_its_element": {"Ba 5d": 0.72, "Sr 4d": 0.5, "Cu 3d": 0.13, "Ge 4s": 0.017, "Ge 4p": 0.67}}, "ground_state": {"method": "r²SCAN+rVV10", "program": "our DFT code", "energy_above_hull_meV_per_atom": 113, "magnetic_order": "none"}, "notes_on_the_results": {"notes": ["Within 1.5 eV of the Fermi level the density of states, per eV and atom and averaged over about 0.1 eV, is highest (1.14) at +0.65 eV. Within 1.5 eV of the Fermi level it is lowest (0.26) at −0.50 eV."]}, "run_times": {"this_property": ["Our DFT code, r²SCAN+rVV10 single point with density of states, 2 runs (4 atoms, 10×10×10 k-mesh, 18×18×18 k-mesh for the density of states): 31 to 40 s each on 16 vCPUs (AMD EPYC).", "Of these, the runs added for the analysis of the shells (methods run: r²SCAN+rVV10) used 11 vCPU-minutes.", "Of these, the runs added for the analysis of the Fermi level (methods run: r²SCAN+rVV10) used 8.3 vCPU-minutes.", "A calculation may also rest on runs that weren't added for it."]}}